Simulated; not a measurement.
{"material": "amorphous Nb₀.₇Al₀.₃O₂.₂ on GaN", "family": "amorphous insulators on GaN and silicon carbide", "design": {"channel": "GaN", "host": "Nb", "guest": "Al", "share": 0.3, "nitrogen": 0}, "what": "one cell of amorphous Nb₀.₇Al₀.₃O₂.₂", "formula": "Al9Nb21O66", "method": "Quenched from the melt with the learned potential PET-MAD, which also gave the vibrations, and relaxed with its cell in r²SCAN (our DFT code). The gap with vibrations is from one snapshot, so its difference from the gap at rest is noisy. A gap is at Γ. It passes over one filled level for every 20 anions, and up to as many empty ones that are spread over fewer than ten atoms. The number of empty levels that are passed over is 1 in r²SCAN, 1 in HSE06, and in dielectric-dependent PBE0 1 at rest and 0 in the snapshot. So those four gaps may not all end on the same level. With no empty level passed over in each, and the same filled ones, the gaps would be 3.42, 4.48, 5.46 and 5.11 eV. Our DFT code is version 0.2.0, and VASP is version 6.6.1, in our patched build r10. PET-MAD gives forces in two ways, as the gradient of its energy and by a quicker direct prediction, which needn't agree with it. This cell was quenched with the gradient, and the glasses in the method's own check against measurements with the direct forces. The optical permittivity is from r²SCAN in VASP.", "check_against_measurements": {"summary": "Barriers for holes were compared with 18 photoemission values from three groups, mostly of simple oxides on GaN. A change of insulator within one group's values was 0.63 eV off, against 1.03 eV for predicting no change, but among the metal oxides alone it was hardly better than predicting no change. Barriers for electrons failed the same check (1.6 eV off, no better than no change), and oxynitrides, the interface's own dipole and the other properties are unchecked.", "properties": {"barrier for holes": {"bar": "missed, with an error in a change of 0.63 eV, where 0.5 was allowed and predicting no change gives 1.03", "least_change_taken_as_resolved": "0.65 eV"}}, "failed": {"barrier for electrons": "an error in a change of 1.63 eV, against a bar of 0.50 and 1.60 for predicting no change"}}, "known_limit": "Against 12 measured cases on GaN and SiC, ten of this method's conduction edges were within about 0.8 eV, as often high as low. MgO's was about 3 eV too low, and that of an oxide of Al and Ti 1.5 eV too high. So a change in the barrier for electrons between insulators was no better than predicting none.", "caveats": ["By our own rule, a cell is partly crystallised if its cations' strongest Bragg peak is over half a perfect crystal's. Glassy ones have 0.15 to 0.4 of it, and some lie between.", "The hybrid's gaps of these glasses can miss those of real films by about 2 eV either way. Silica's is 9.9 eV against a measured 8.9 (Afanas'ev and Stesmans, 2000), and MgO's barriers on GaN are 2.3 eV for holes and 0.1 for electrons, against a measured 1.2 and 2.8 (Supardan and colleagues, 2019)."], "quench_ps": 13.8, "partly_crystallised": false, "density_g_cm3": 3.664, "optical_permittivity_zz": 3.657, "gap_ev": {"r2scan": 3.513, "hse06": 4.567, "dielectric_dependent_pbe0": 5.548, "dielectric_dependent_pbe0_with_vibrations": 5.112}, "cations": {"Al": {"anions_around": 4.222, "median_bond_angstrom": 1.765}, "Nb": {"anions_around": 5.286, "median_bond_angstrom": 1.948}}, "largest_force_left_ev_angstrom": 0.031, "structure_from_learned_potential": {"lattice_angstrom": [[11.39, 0.0, 0.0], [0.0, 11.39, 0.0], [0.0, 0.0, 11.39]], "sites_fractional": [["O", 0.385, 0.4686, 0.8339], ["O", 0.6593, 0.208, 0.2179], ["Al", 0.3633, 0.2426, 0.4576], ["Al", 0.1955, 0.489, 0.1664], ["O", 0.1336, 0.348, 0.1966], ["O", 0.0635, 0.9872, 0.8931], ["O", 0.9073, 0.6556, 0.179], ["O", 0.2491, 0.8797, 0.0823], ["Nb", 0.9096, 0.5457, 0.7034], ["Al", 0.2816, 0.8149, 0.7243], ["O", 0.6914, 0.05, 0.6842], ["Nb", 0.068, 0.9523, 0.3583], ["O", 0.5497, 0.6328, 0.8128], ["Al", 0.4001, 0.6251, 0.8687], ["O", 0.0376, 0.8755, 0.2054], ["O", 0.6983, 0.2748, 0.4432], ["Nb", 0.9142, 0.3196, 0.8902], ["O", 0.642, 0.7785, 0.3714], ["O", 0.2257, 0.2657, 0.4085], ["O", 0.5373, 0.641, 0.5432], ["Nb", 0.1989, 0.5727, 0.5806], ["O", 0.3413, 0.2836, 0.1262], ["O", 0.3402, 0.5088, 0.2231], ["Nb", 0.6468, 0.5064, 0.8039], ["Nb", 0.9871, 0.8466, 0.8127], ["O", 0.9691, 0.3105, 0.3802], ["Al", 0.4171, 0.3695, 0.2282], ["O", 0.9128, 0.9271, 0.6968], ["O", 0.1649, 0.7937, 0.3648], ["O", 0.927, 0.0363, 0.073], ["O", 0.3518, 0.9324, 0.6539], ["O", 0.1966, 0.4561, 0.0159], ["Al", 0.1031, 0.2566, 0.3219], ["Nb", 0.6787, 0.6849, 0.5148], ["Nb", 0.5849, 0.8483, 0.2365], ["O", 0.8334, 0.8632, 0.9185], ["O", 0.4837, 0.1756, 0.8003], ["Nb", 0.2071, 0.2607, 0.0368], ["O", 0.6661, 0.0467, 0.9623], ["O", 0.7243, 0.8304, 0.5809], ["Nb", 0.2833, 0.6965, 0.3215], ["Nb", 0.0837, 0.9656, 0.0488], ["Nb", 0.1974, 0.4627, 0.8491], ["Nb", 0.3575, 0.9603, 0.4964], ["O", 0.3813, 0.2855, 0.6044], ["O", 0.7715, 0.4361, 0.1875], ["O", 0.6325, 0.651, 0.1699], ["O", 0.3723, 0.7866, 0.845], ["O", 0.7922, 0.2876, 0.0031], ["O", 0.8841, 0.1406, 0.5515], ["O", 0.4117, 0.6498, 0.0193], ["O", 0.2061, 0.9964, 0.462], ["O", 0.1843, 0.103, 0.0699], ["O", 0.4444, 0.1024, 0.4621], ["Nb", 0.6558, 0.3315, 0.085], ["Al", 0.0361, 0.7301, 0.1422], ["O", 0.2902, 0.6926, 0.6311], ["O", 0.2248, 0.4421, 0.6683], ["Nb", 0.4187, 0.3132, 0.7561], ["O", 0.5372, 0.9957, 0.276], ["O", 0.7657, 0.5812, 0.4008], ["O", 0.1327, 0.8295, 0.7443], ["O", 0.6342, 0.4554, 0.9565], ["O", 0.0326, 0.4482, 0.8076], ["O", 0.8882, 0.4037, 0.6034], ["O", 0.23, 0.617, 0.8443], ["O", 0.53, 0.8472, 0.073], ["O", 0.8206, 0.4655, 0.8313], ["O", 0.378, 0.8202, 0.4209], ["O", 0.0695, 0.104, 0.2986], ["O", 0.43, 0.72, 0.2383], ["O", 0.5451, 0.2383, 0.0163], ["O", 0.1561, 0.6386, 0.1941], ["O", 0.0467, 0.2785, 0.9802], ["O", 0.5707, 0.3876, 0.7232], ["Nb", 0.7874, 0.9891, 0.587], ["Nb", 0.6057, 0.154, 0.3616], ["O", 0.7508, 0.5895, 0.6614], ["O", 0.8965, 0.2096, 0.7905], ["O", 0.4139, 0.0103, 0.9538], ["Nb", 0.7852, 0.9629, 0.0301], ["O", 0.7354, 0.8861, 0.1695], ["Nb", 0.8576, 0.2856, 0.4941], ["Nb", 0.7699, 0.5862, 0.2355], ["O", 0.0381, 0.5934, 0.5933], ["Al", 0.5298, 0.1098, 0.9315], ["O", 0.9434, 0.9306, 0.4452], ["O", 0.536, 0.4417, 0.1607], ["O", 0.9387, 0.6847, 0.7868], ["O", 0.4657, 0.2901, 0.3506], ["Al", 0.4806, 0.5941, 0.1452], ["O", 0.6989, 0.0449, 0.4351], ["O", 0.2675, 0.2882, 0.8732], ["O", 0.0448, 0.7962, 0.001], ["Nb", 0.3866, 0.8577, 0.9998], ["O", 0.2564, 0.5686, 0.4243]]}, "structure_after_r2scan": {"lattice_angstrom": [[11.306, 0.126, 0.043], [0.126, 10.883, 0.301], [0.043, 0.301, 11.982]], "sites_fractional": [["O", 0.3995, 0.458, 0.8497], ["O", 0.6252, 0.212, 0.2079], ["Al", 0.3742, 0.2649, 0.4593], ["Al", 0.183, 0.4949, 0.1727], ["O", 0.1325, 0.3493, 0.2151], ["O", 0.0672, 0.9646, 0.8879], ["O", 0.8855, 0.6539, 0.2249], ["O", 0.2317, 0.8641, 0.0538], ["Nb", 0.9327, 0.5377, 0.715], ["Al", 0.2948, 0.8156, 0.6994], ["O", 0.6809, 0.0556, 0.6408], ["Nb", 0.0761, 0.9597, 0.3593], ["O", 0.5468, 0.6477, 0.8079], ["Al", 0.398, 0.6283, 0.8664], ["O", 0.0253, 0.8931, 0.2196], ["O", 0.6938, 0.3004, 0.4236], ["Nb", 0.9169, 0.3129, 0.9119], ["O", 0.6654, 0.7242, 0.3512], ["O", 0.2266, 0.2803, 0.4364], ["O", 0.5546, 0.6433, 0.5556], ["Nb", 0.2315, 0.5307, 0.5941], ["O", 0.3358, 0.2534, 0.1547], ["O", 0.3295, 0.5119, 0.2219], ["Nb", 0.6608, 0.5284, 0.8045], ["Nb", 0.9953, 0.8677, 0.7751], ["O", 0.9796, 0.359, 0.3932], ["Al", 0.4083, 0.3664, 0.2209], ["O", 0.9128, 0.9589, 0.6738], ["O", 0.1599, 0.7874, 0.3671], ["O", 0.9067, 0.0331, 0.0425], ["O", 0.3775, 0.9155, 0.6111], ["O", 0.1957, 0.4597, 0.0336], ["Al", 0.1074, 0.2763, 0.3485], ["Nb", 0.6975, 0.671, 0.516], ["Nb", 0.58, 0.825, 0.2248], ["O", 0.8426, 0.8606, 0.8904], ["O", 0.469, 0.1889, 0.782], ["Nb", 0.1951, 0.2453, 0.074], ["O", 0.6533, 0.0373, 0.9308], ["O", 0.7412, 0.8323, 0.5421], ["Nb", 0.2821, 0.6819, 0.3345], ["Nb", 0.0637, 0.9449, 0.0425], ["Nb", 0.206, 0.4444, 0.8766], ["Nb", 0.392, 0.9456, 0.459], ["O", 0.4163, 0.345, 0.5765], ["O", 0.7412, 0.4365, 0.1944], ["O", 0.6145, 0.6481, 0.1696], ["O", 0.3629, 0.7964, 0.8322], ["O", 0.7855, 0.2808, 0.0112], ["O", 0.8701, 0.1736, 0.5259], ["O", 0.4141, 0.6638, 0.0087], ["O", 0.2445, 0.9924, 0.4181], ["O", 0.1539, 0.0823, 0.0987], ["O", 0.46, 0.12, 0.4555], ["Nb", 0.642, 0.3346, 0.0725], ["Al", 0.0134, 0.7338, 0.1894], ["O", 0.3039, 0.6635, 0.6453], ["O", 0.2549, 0.4015, 0.7082], ["Nb", 0.4367, 0.3438, 0.7305], ["O", 0.512, 0.9339, 0.3237], ["O", 0.7733, 0.5295, 0.4263], ["O", 0.1435, 0.8524, 0.7076], ["O", 0.6436, 0.4717, 0.9522], ["O", 0.0455, 0.4369, 0.8199], ["O", 0.8902, 0.4104, 0.616], ["O", 0.2355, 0.6067, 0.8533], ["O", 0.5002, 0.8699, 0.0878], ["O", 0.835, 0.4701, 0.8395], ["O", 0.3723, 0.775, 0.4306], ["O", 0.0653, 0.1264, 0.3251], ["O", 0.4157, 0.7192, 0.2334], ["O", 0.5411, 0.2417, 0.9954], ["O", 0.136, 0.6355, 0.2186], ["O", 0.0344, 0.2902, 0.0178], ["O", 0.5949, 0.4048, 0.7252], ["Nb", 0.7895, 0.0041, 0.5539], ["Nb", 0.6064, 0.1818, 0.3606], ["O", 0.7673, 0.6011, 0.6715], ["O", 0.9188, 0.1959, 0.822], ["O", 0.3996, 0.0196, 0.9372], ["Nb", 0.7753, 0.9489, 0.9993], ["O", 0.7191, 0.8802, 0.1433], ["Nb", 0.852, 0.3349, 0.4842], ["Nb", 0.7479, 0.5784, 0.2658], ["O", 0.0735, 0.5593, 0.6093], ["Al", 0.5176, 0.1181, 0.9115], ["O", 0.9604, 0.9347, 0.4553], ["O", 0.5115, 0.4411, 0.1331], ["O", 0.9613, 0.6951, 0.762], ["O", 0.4652, 0.3206, 0.349], ["Al", 0.4632, 0.5994, 0.1388], ["O", 0.7084, 0.0549, 0.4069], ["O", 0.2551, 0.2715, 0.9269], ["O", 0.0108, 0.7822, 0.0472], ["Nb", 0.3742, 0.8594, 0.9848], ["O", 0.2674, 0.5444, 0.4399]]}, "run_times": ["r²SCAN and HSE06 on the channel's crystal in our DFT code (4 atoms): 11 s on 16 vCPUs (Intel Xeon).", "melt and quench of the insulator on the channel with PET-MAD, 10 runs (286 atoms): 745 to 2,671 s each on 16 vCPUs (AMD EPYC, Intel Xeon).", "r²SCAN relaxation of the stack in our DFT code, 10 runs (376 atoms): 476 to 778 s each on 16 vCPUs (AMD EPYC, Intel Xeon).", "melt, quench and vibrations of the glass with PET-MAD, on its energy's gradient, 6 runs (96 atoms): 3,819 to 3,945 s each on 4 vCPUs (AMD EPYC).", "r²SCAN relaxation of the glass in our DFT code, 6 runs (96 atoms): 129 to 460 s each on 16 vCPUs (AMD EPYC, Intel Xeon).", "levels of the glass in our DFT code, once with HSE06 and twice with dielectric-dependent PBE0, 6 runs (96 atoms): 182 to 456 s each on 16 vCPUs (AMD EPYC, Intel Xeon)."]}